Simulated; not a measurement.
{"formula": "Ca2PI", "space_group": "R-3m", "property": "refractive index and optical absorption", "method": {"name": "r²SCAN+rVV10 by independent particles, moved to HSE06's gap, without excitons, local fields, phonons or spin–orbit coupling", "program": "dft", "known_error": "In our tests on 54 crystals with direct gaps over 1.2 eV, it missed the refractive index measured below the gap by 3% on average, while Abbe numbers were about a quarter too high, and absorption near the edge was often only half the measured."}, "notes": ["If p, d or f levels of I form a band edge, spin–orbit coupling mixes them, which can brighten a weak or forbidden transition, though not one that parity forbids, and can shrink the spread between polarisations.", "The onsets share the error of HSE06's gap. In our tests on 150 semiconductors to which it gave 1 to 4 eV, HSE06 missed the measured gap by 0.3 eV on average, and was up to about 1 eV too narrow in ionic ones.", "Coordinates of k are in the reciprocal axes of the conventional cell.", "The remaining notes are on the crystal's structure and ground state.", "The gap in r²SCAN+rVV10 is typically 20 to 30% too narrow, by our tests."], "caution": "The crystal's structure or ground state is in some doubt; see the notes after the results.", "structure": {"cell": {"a": 4.28, "c": 22.096}, "sites": [["Ca", "6c", 0, 0, 0.2697], ["P", "3a", 0, 0, 0], ["I", "3b", 0, 0, 0.5]], "relaxed_in": "r²SCAN+rVV10", "starting_structure": "a measured one from the Crystallography Open Database"}, "values": {"refractive_index_at_long_wavelengths": 2.35, "electronic_permittivity": 5.51, "refractive_index_at_589_nm": 2.55, "refractive_index_at_589_nm_by_polarisation": {"across c": 2.57, "along c": 2.52}, "birefringence_at_long_wavelengths": 0.006, "birefringence_at_589_nm": 0.045, "abbe_number": null, "onset_of_direct_absorption_at_1_per_μm_eV": 2.69, "onset_above_band_gap_eV": 0.33, "onset_of_direct_absorption_at_10_per_μm_eV": 2.99, "direct_absorption_at_589_nm_per_μm": 0, "efficiency_of_an_ideal_solar_cell_0.5_μm_thick_by_direct_absorption_percent": 7.6}, "ground_state": {"method": "r²SCAN+rVV10", "program": "dft", "energy_above_hull_meV_per_atom": 0, "magnetic_order": "none"}, "notes_on_the_results": {"notes": ["Every transition is moved up by 0.51 eV, which makes the least direct gap 2.68 eV, as in HSE06. The band gap in HSE06 is 2.35 eV, and without phonons nothing is absorbed between the two.", "The transition across r²SCAN+rVV10's least direct gap, at the zone-boundary point k = (0, 0.5, 1), is weak: its Kane energy 2|p|²/m is 0.93 eV, as a mean over polarisations (1.4 across c and 0.00 along c). The first transition at that point whose mean Kane energy is 1 eV or more lies 1.27 eV higher.", "Some polarisation reaches 1 per μm at 2.68 eV, and at 2.81 eV all of them do, a spread of 0.13 eV. By axis, it is first reached at 2.68 eV across c and 2.81 eV along c.", "Up to 10 eV, the mean ε₂, smoothed, has peaks of 7.2 at 4.4 eV, 7.2 at 6.7 eV and 5.5 at 8.5 eV.", "The mean index rises by 0.2364 from 656 to 486 nm, for an Abbe number of 6.6, which doesn't count, since the crystal absorbs at or near those wavelengths.", "Sunlight (AM1.5G) offers 8.2 mA/cm² above the band gap of 2.35 eV, of which a film 500 nm thick on a mirror, with no reflection at its front, absorbs 4.1 by direct transitions. With only the radiative loss of a perfect absorber with that gap, a film's efficiency would be 7.6%. With so indirect a gap a real film also absorbs with a phonon's help, as silicon does, and could be far more efficient.", "The remaining notes are on the crystal's structure and ground state.", "Learned potentials relaxed some other structures of this formula and put them higher, and DFT didn't calculate them, so one may still be lower."]}, "run_times": {"this_property": ["HSE06 single point with band energies (4 atoms, 81 k-points, bands at 4 k-points): 10 s on 16 vCPUs (AMD EPYC).", "r²SCAN+rVV10 single point with independent-particle optics, 2 runs (4 atoms, 196 k-points): 10 s (1 k-point for the optics, 19 empty bands) and 2.5 min (32 empty bands) on 4 vCPUs (AMD EPYC).", "Together these used 13 vCPU-minutes."]}}